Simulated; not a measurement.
{"reaction": "Hf(NEt2)4 + H2S → Hf(NEt2)3(SH) + HNEt2", "what": "Exchange of NEt2 in tetrakis(diethylamido)hafnium with H2S, in the gas", "ligands": {"NEt2": "diethylamido", "SH": "sulfanyl"}, "about": "Each species is calculated as one uncharged molecule in vacuum, in its lowest form found, whatever its form in a real solid, liquid or vapour. Molecules are chosen to fill series, and some have never been made.", "series": ["Exchange of NEt2 in M(NEt2)4 with H2S, in the gas", "Exchange of X in HfX4 with H2S, in the gas", "Exchange of NEt2 in Hf(NEt2)4 with a co-reactant, in the gas"], "method": {"program": "The DFT code, in Gaussian basis sets, with all electrons and scalar relativity (X2C).", "structures": "Shapes, conformers and spins were searched with the learned potential OrbMol-v2. The lowest few of each spin were then relaxed in PBE0-D3(BJ), which also gave the harmonic vibrations. That used x2c-TZVPPall on C and H, and the energies' basis on other atoms.", "energies": "Single points on those structures, each with a search for lower electronic states, in x2c-TZVPPall (quadruple zeta from K on) with added diffuse functions, and with no counterpoise correction. Open shells are unrestricted, and so is a singlet where that lowers it. Each species has the spin that is lowest in ωB97M-V, which is the main method. ωB97M(2) is a double hybrid.", "thermal_terms": "An ideal gas at 1 bar, of rigid rotors with PBE0-D3(BJ)'s unscaled harmonic vibrations. The entropy of modes under about 100 cm⁻¹ is damped by Grimme's formula. Only one conformer counts, so entropies and free energies of floppy molecules are rough. All the methods share these terms, and the spin–orbit shift.", "charges_and_bond_orders": "Intrinsic charges and spin populations come from the DFT code's own form of intrinsic atomic orbitals, and bond orders are Wiberg–Mayer indices in similar orbitals.", "spin_orbit_coupling": "Its shift is that of self-consistent two-component PBE0, in a triple-zeta basis with spin–orbit core potentials on heavy atoms. A light degenerate radical has its first-order lowering instead, and a free F, Cl or Br atom has its hydride's shift plus that lowering (an atom's from the DFT code's built-in PBE atom)."}, "check_against_measurements": "This reaction counts as unchecked, as the check had too few cases like it. On 30 measured exchange enthalpies (nearly all the mean, per ligand, of replacing all of a centre's halides, methyls or hydrides with HF or water), ωB97M-V is off by a mean of 5 kJ/mol (11%), and passes the marks that were set beforehand.", "check_of_the_search": "Of 139 random reactions that were searched again, with 2.5 times the effort and other random starts, 0 of 263 species and 2 of 32 saddles came out over 4 kJ/mol lower. The largest fall in a barrier was 41 kJ/mol (13%). The reaction enthalpies moved by a mean of 0.1 kJ/mol (0.04%). That leaves out 1 whose repeat hadn't ended.", "products_less_reactants": {"enthalpy_at_298_K_kJ_per_mol": {"ωB97M-V": -44.9, "PBE0-D3(BJ)": -52.0, "r²SCAN-D4": -51.9, "ωB97M(2)": -46.2}, "agreement": "The 4 values agree on its sign. They span 7 kJ/mol, or 16% of ωB97M-V's.", "its_parts_kJ_per_mol": {"ωB97M-V electronic energy": -55.9, "spin–orbit shift": 0.1, "PBE0-D3(BJ) zero-point energy": 14.0, "heating to 298 K": -3.1}, "PBE0-D3(BJ)_entropy_at_298_K_J_per_mol_K": 37, "ωB97M-V_Gibbs_energy_at_1_bar_kJ_per_mol": {"298 K": -56, "500 K": -65, "700 K": -74}, "D3(BJ)_dispersion's_part_of_PBE0's_value_kJ_per_mol": 19.2}, "barrier": {"path": "One step, in the reactant's spin, in which one molecule of the co-reactant binds to the centre, and passes a hydrogen to the leaving ligand's donor atom. No other mechanism was searched, and one may be faster. Any complex of the two reactants isn't calculated here. Where a Lewis acid meets a base such as NH3 or H2O, the barrier from their complex can be higher by 100 kJ/mol or more.", "search": "It's the lowest found in 48 tries with the learned potential OrbMol-v2, refined in PBE0-D3(BJ). It was followed downhill to both sides in PBE0-D3(BJ) too.", "check_against_measurements": "This kind of step is unchecked, as the check had no such case. A check on 9 measured activation energies (of β-hydride elimination from alkyls of B, Al and Ga, and of the decay of SiH4, Si2H6 and GeH4) missed its marks, as only 5 gave a saddle in PBE0. With ωB97M-V added for such saddles, 9 of the same cases give one, and ωB97M-V is off by a mean of 10 kJ/mol (6.3%), and most on Si2H6, whose saddle lies under its products. Its changes between like molecules are 83% off, and too few are clear for a verdict.", "from_the_separate_reactants_to_the_saddle_without_tunnelling": {"enthalpy_at_298_K_kJ_per_mol": {"ωB97M-V": 3.8, "PBE0-D3(BJ)": -7.7, "r²SCAN-D4": -10.7, "ωB97M(2)": 3.8}, "agreement": "The 4 values leave its sign open, as at least one is within 4 kJ/mol of zero. They span 15 kJ/mol.", "its_parts_kJ_per_mol": {"ωB97M-V electronic energy": 2.6, "spin–orbit shift": 0.1, "PBE0-D3(BJ) zero-point energy": 6.4, "heating to 298 K": -5.3}, "PBE0-D3(BJ)_entropy_at_298_K_J_per_mol_K": -177, "ωB97M-V_Gibbs_energy_at_1_bar_kJ_per_mol": {"298 K": 57, "500 K": 92, "700 K": 126}, "D3(BJ)_dispersion's_part_of_PBE0's_value_kJ_per_mol": -23.6}, "saddle_in_PBE0-D3(BJ)": {"imaginary_wavenumber_cm⁻¹": 466, "breaking": [{"bond": "S–H", "length_Å": 1.51, "order": 0.64}, {"bond": "Hf–N", "length_Å": 2.141, "order": 0.66}], "forming": [{"bond": "N–H", "length_Å": 1.492, "order": 0.26}, {"bond": "Hf–S", "length_Å": 3.265, "order": 0.14}], "moving_hydrogen's_intrinsic_charge_e": 0.16, "centre's_intrinsic_charge_e": 1.38, "atoms_Å": "Hf 0.000 0.000 0.000; C 2.553 1.643 2.851; C 2.159 1.703 1.382; N 1.845 0.415 0.788; C 2.931 -0.547 0.866; C 4.234 -0.083 0.231; H 1.787 1.132 3.438; H 3.496 1.114 2.998; H 2.676 2.651 3.252; H 1.280 2.344 1.279; H 2.959 2.206 0.821; H 3.127 -0.832 1.909; H 2.614 -1.461 0.359; H 4.070 0.239 -0.800; H 4.681 0.752 0.773; H 4.960 -0.898 0.221; C -2.616 -2.561 1.937; C -2.215 -1.988 0.585; N -0.783 -1.835 0.388; C -0.022 -3.065 0.506; C -0.410 -4.140 -0.497; H -3.703 -2.554 2.042; H -2.188 -1.970 2.749; H -2.281 -3.593 2.058; H -2.651 -2.610 -0.209; H -2.677 -1.002 0.476; H -0.098 -3.473 1.523; H 1.034 -2.828 0.357; H -0.323 -3.762 -1.517; H -1.433 -4.490 -0.347; H 0.251 -5.004 -0.399; C -1.075 2.265 3.291; C -1.337 1.045 2.420; N -1.235 1.277 0.988; C -2.072 2.340 0.476; C -3.557 2.171 0.760; H -0.106 2.712 3.065; H -1.840 3.030 3.150; H -1.083 1.983 4.345; H -2.321 0.630 2.681; H -0.615 0.262 2.690; H -1.922 2.392 -0.604; H -1.750 3.316 0.871; H -3.774 2.214 1.829; H -4.129 2.965 0.276; H -3.923 1.213 0.386; C 1.015 2.544 -1.921; C 0.002 1.749 -2.718; N -0.425 0.545 -2.026; C -1.471 -0.173 -2.751; C -2.858 0.433 -2.631; H 0.584 2.902 -0.982; H 1.348 3.416 -2.485; H 1.893 1.941 -1.679; H -0.863 2.387 -2.935; H 0.432 1.476 -3.694; H -1.497 -1.202 -2.376; H -1.188 -0.245 -3.810; H -3.573 -0.142 -3.223; H -2.885 1.463 -2.989; H -3.196 0.427 -1.594; S 1.653 -1.581 -2.330; H 0.664 -0.441 -2.286; H 2.699 -0.744 -2.307"}}, "rates": {"method": "Transition-state theory for this one path, with no tunnelling or recrossing, for a free precursor molecule in 100 Pa of the co-reactant. It's capped where the step or its reverse would outrun the collisions of hard spheres 5 Å across. Where the two bind by over about 90 kJ/mol, most of the precursor can be held as their complex, and reacts more slowly than this. It's the forward rate alone, in the high-pressure limit, so a small molecule at a reactor's pressure can be far slower, and a surface far faster. The rates aren't checked against measurements, and an error of 10 kJ/mol changes one 8-fold at 300 °C. The methods share their entropies, whose error can be tenfold too, and isn't in the spread.", "200 °C": {"log10_of_the_rate_per_s": {"ωB97M-V": 0.4, "PBE0-D3(BJ)": 1.6, "r²SCAN-D4": 2.0, "ωB97M(2)": 0.4}, "spread_across_methods_in_powers_of_ten": 1.6, "in_ωB97M-V": {"set_by": "the saddle", "ΔH_kJ_per_mol": 4, "log10_of_the_prefactor_of_exp(−ΔH/RT)_per_s": 0.8}}, "300 °C": {"log10_of_the_rate_per_s": {"ωB97M-V": 0.6, "PBE0-D3(BJ)": 1.6, "r²SCAN-D4": 1.9, "ωB97M(2)": 0.6}, "spread_across_methods_in_powers_of_ten": 1.3, "in_ωB97M-V": {"set_by": "the saddle", "ΔH_kJ_per_mol": 5, "log10_of_the_prefactor_of_exp(−ΔH/RT)_per_s": 1.0}}, "400 °C": {"log10_of_the_rate_per_s": {"ωB97M-V": 0.7, "PBE0-D3(BJ)": 1.6, "r²SCAN-D4": 1.8, "ωB97M(2)": 0.7}, "spread_across_methods_in_powers_of_ten": 1.1, "in_ωB97M-V": {"set_by": "the saddle", "ΔH_kJ_per_mol": 6, "log10_of_the_prefactor_of_exp(−ΔH/RT)_per_s": 1.2}}}, "species": [{"species": "Hf(NEt2)4", "name": "tetrakis(diethylamido)hafnium", "formula": "C16H40HfN4", "spin": "singlet", "starts_relaxed": {"by the learned potential": 60, "by DFT, until clearly higher": 2}, "in_PBE0-D3(BJ)": {"bonds_to_the_centre": [{"ligand": "NEt2", "count": 4, "distances_Å": {"Hf–N": 2.042}, "bond_order": 0.94, "relaxed_force_constant_N_per_m": 287, "ligand's_intrinsic_charge_e": -0.33}], "angles_degrees": {"N–Hf–N": [106, 107, 108, 110, 115]}, "centre's_charge_e": {"intrinsic": 1.33, "Bader": 2.45}, "dipole_moment_D": 0.55, "highest_filled_level_eV": -5.54, "orbital_gap_eV": 5.31, "zero_point_energy_kJ_per_mol": 1451.7, "entropy_at_298_K_J_per_mol_K": 817, "strongest_harmonic_infrared_bands_[cm⁻¹,km/mol]": [[2950, 187], [2961, 187], [2993, 146], [3046, 198], [3123, 249]], "atoms_Å": "Hf 0.000 0.000 0.000; C 3.513 0.385 2.147; C 2.782 1.183 1.076; N 2.000 0.373 0.172; C 2.771 -0.381 -0.803; C 3.422 0.459 -1.893; H 2.803 -0.186 2.750; H 4.221 -0.321 1.710; H 4.074 1.047 2.810; H 2.114 1.898 1.565; H 3.509 1.796 0.525; H 3.535 -0.997 -0.307; H 2.104 -1.105 -1.292; H 2.663 0.994 -2.465; H 4.117 1.191 -1.479; H 3.985 -0.176 -2.581; C 0.798 -3.963 -0.553; C 0.713 -2.988 0.613; N -0.299 -1.964 0.449; C -1.655 -2.421 0.690; C -2.008 -2.575 2.162; H 1.569 -4.717 -0.374; H 1.043 -3.435 -1.477; H -0.146 -4.486 -0.711; H 0.545 -3.551 1.542; H 1.684 -2.500 0.740; H -1.841 -3.369 0.165; H -2.356 -1.706 0.242; H -1.924 -1.612 2.669; H -1.341 -3.280 2.662; H -3.030 -2.941 2.283; C -0.224 2.503 3.070; C -0.582 1.115 2.555; N -1.198 1.088 1.244; C -2.491 1.722 1.206; C -3.279 1.390 -0.045; H 0.394 3.038 2.345; H -1.121 3.098 3.246; H 0.324 2.438 4.012; H -1.231 0.618 3.295; H 0.339 0.505 2.531; H -2.401 2.816 1.285; H -3.074 1.409 2.088; H -3.464 0.316 -0.117; H -4.245 1.898 -0.032; H -2.744 1.692 -0.946; C 0.056 2.623 -1.863; C -0.402 1.452 -2.712; N -0.593 0.239 -1.948; C -1.230 -0.810 -2.718; C -0.353 -1.416 -3.806; H -0.669 2.854 -1.078; H 0.181 3.517 -2.477; H 1.017 2.416 -1.385; H -1.352 1.721 -3.205; H 0.322 1.307 -3.527; H -2.153 -0.421 -3.177; H -1.537 -1.609 -2.039; H -0.882 -2.218 -4.326; H 0.558 -1.834 -3.373; H -0.061 -0.675 -4.552"}}, {"species": "H2S", "name": "hydrogen sulfide", "formula": "H2S", "smiles": "S", "spin": "singlet"}, {"species": "Hf(NEt2)3(SH)", "name": "tris(diethylamido)(sulfanyl)hafnium", "formula": "C12H31HfN3S", "spin": "singlet", "starts_relaxed": {"by the learned potential": 56, "by DFT, until clearly higher": 2}, "in_PBE0-D3(BJ)": {"bonds_to_the_centre": [{"ligand": "NEt2", "count": 2, "distances_Å": {"Hf–N": 2.021}, "bond_order": 1.0, "relaxed_force_constant_N_per_m": 313, "ligand's_intrinsic_charge_e": -0.28}, {"ligand": "NEt2", "count": 1, "distances_Å": {"Hf–N": 2.01}, "bond_order": 1.05, "relaxed_force_constant_N_per_m": 324, "ligand's_intrinsic_charge_e": -0.26}, {"ligand": "SH", "count": 1, "distances_Å": {"Hf–S": 2.498}, "bond_order": 0.86, "relaxed_force_constant_N_per_m": 155, "ligand's_intrinsic_charge_e": -0.43}], "angles_degrees": {"N–Hf–N": [105, 107, 113], "N–Hf–S": [108, 110, 113]}, "centre's_charge_e": {"intrinsic": 1.25, "Bader": 2.38}, "dipole_moment_D": 2.77, "highest_filled_level_eV": -6.18, "orbital_gap_eV": 5.86, "zero_point_energy_kJ_per_mol": 1113.0, "entropy_at_298_K_J_per_mol_K": 726, "strongest_harmonic_infrared_bands_[cm⁻¹,km/mol]": [[2972, 156], [2983, 218], [3049, 128], [3123, 167], [3132, 132]], "atoms_Å": "Hf 0.000 0.000 0.000; C 2.273 -1.804 2.094; C 0.949 -1.453 2.740; N -0.007 -0.925 1.796; C -1.384 -0.999 2.258; C -1.716 -0.090 3.430; H 2.133 -2.555 1.314; H 2.737 -0.931 1.634; H 2.967 -2.204 2.836; H 0.528 -2.357 3.205; H 1.126 -0.748 3.566; H -1.634 -2.041 2.507; H -2.053 -0.739 1.420; H -2.768 -0.185 3.707; H -1.117 -0.343 4.306; H -1.522 0.952 3.166; C 2.044 2.044 1.231; C 2.730 1.385 0.049; N 1.862 0.466 -0.657; C 2.473 -0.075 -1.857; C 3.566 -1.103 -1.597; H 1.694 1.306 1.961; H 1.187 2.645 0.915; H 2.733 2.707 1.754; H 3.079 2.165 -0.645; H 3.634 0.874 0.408; H 2.885 0.748 -2.459; H 1.697 -0.544 -2.467; H 3.164 -1.953 -1.043; H 4.392 -0.683 -1.021; H 3.974 -1.471 -2.540; C -0.039 -3.693 -1.700; C -1.061 -2.757 -1.071; N -0.764 -1.355 -1.274; C -0.997 -0.847 -2.616; C -2.463 -0.769 -3.012; H 0.019 -3.562 -2.782; H -0.302 -4.736 -1.508; H 0.953 -3.506 -1.284; H -1.093 -2.942 0.006; H -2.061 -3.001 -1.453; H -0.442 -1.437 -3.359; H -0.577 0.167 -2.679; H -2.565 -0.357 -4.018; H -3.007 -0.123 -2.321; H -2.935 -1.752 -3.007; S -1.455 2.029 -0.080; H -2.600 1.327 -0.024"}}, {"species": "HNEt2", "name": "diethylamine", "formula": "C4H11N", "smiles": "CCNCC", "spin": "singlet"}], "run_times": ["search over shapes, conformers and spins, with the learned potential OrbMol-v2, 4 runs (3 to 61 atoms): 17 to 1,274 s each on 4 vCPUs (AMD EPYC).", "PBE0-D3(BJ) relaxations and vibrations, in the DFT code, 2 runs (48 to 61 atoms): 899 to 1,178 s each on 32 vCPUs (AMD EPYC).", "single points in four functionals, with PBE0's charges and bond orders, in the DFT code, 3 runs (48 to 64 atoms): 386 to 526 s each on 32 vCPUs (AMD EPYC).", "PBE0-D3(BJ) relaxations and vibrations, in the DFT code, 2 runs (3 to 16 atoms): 8 to 40 s each on 4 vCPUs (AMD EPYC).", "single points in four functionals, with PBE0's charges and bond orders, in the DFT code, 2 runs (3 to 16 atoms): 10 to 66 s each on 4 vCPUs (AMD EPYC).", "PBE0 single points without and with spin–orbit coupling, in the DFT code, 2 runs (61 to 64 atoms): 22 to 70 s each on 32 vCPUs (AMD EPYC, Intel Xeon).", "PBE0 single points without and with spin–orbit coupling, in the DFT code, 2 runs (3 to 16 atoms): 3 to 6 s each on 4 vCPUs (AMD EPYC).", "PBE0 single points without and with spin–orbit coupling, in the DFT code (48 atoms): 72 s on 16 vCPUs (AMD EPYC).", "search for the saddle point, with the learned potential OrbMol-v2 (64 atoms): 7,440 s on 4 vCPUs (AMD EPYC).", "PBE0-D3(BJ) saddle search and vibrations, in the DFT code (64 atoms): 1,568 s on 32 vCPUs (AMD EPYC)."]}